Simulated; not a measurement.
{"formula": "HgCd4O5", "space_group": "I4/m", "property": "electric field gradients and quadrupole couplings", "method": {"name": "r²SCAN", "program": "dft", "known_error": "These runs use's own PAW data, which differ from the ground state's."}, "notes": ["The gradients are for atoms at rest. Vzz is the tensor's principal value of largest size. A coupling is the size of eQVzz/h, for the isotope's tabulated quadrupole moment Q (Stone, IAEA, INDC(NDS)-0833, 2021). A site's number counts its element's sites in the structure's order.", "Spin–orbit coupling is left out, which can move the gradients at and beside Hg. In our tests it moved some heavy elements' by next to nothing, and Bi's in Bi₂Se₃ by over half.", "We haven't compared a gradient at Hg with measurement, so the known error doesn't cover it."], "caution": "Some of these results are doubtful; see the notes after them.", "values": {"sites": {"Hg": {"Vzz_1e21_V_per_m2": -6.33, "asymmetry": 0.0, "Vzz_axis": "along c (towards a neighbouring O)", "isotope": "201Hg", "quadrupole_coupling_size_MHz": 59.3, "highest_NQR_line_MHz": 29.6}, "Cd": {"Vzz_1e21_V_per_m2": 2.45, "asymmetry": 0.88}, "O1": {"Vzz_1e21_V_per_m2": 5.2, "asymmetry": 0.0, "isotope": "17O", "quadrupole_coupling_size_MHz": 3.22, "highest_NQR_line_MHz": 0.965}, "O2": {"Vzz_1e21_V_per_m2": 1.3, "asymmetry": 0.02, "isotope": "17O", "quadrupole_coupling_size_MHz": 0.806, "highest_NQR_line_MHz": 0.242}}}, "structure": {"cell": {"a": 7.514, "c": 4.711}, "sites": [["Hg", "2a", 0, 0, 0], ["Cd", "8h", 0.1989, 0.3969, 0], ["O", "2b", 0, 0, 0.5], ["O", "8h", 0.1061, 0.6912, 0]], "relaxed_in": "r²SCAN", "starting_structure": "a calculated one from the Alexandria database"}, "ground_state": {"method": "r²SCAN", "program": "dft", "energy_above_hull_meV_per_atom": 46, "magnetic_order": "none"}, "notes_on_the_results": {"notes": ["At Cd, O1 and O2, a coarser mesh of k-points may change the gradient by up to a quarter, or by 0.04 × 10²¹ V/m² where it is small.", "Where the asymmetry is near 1, Vzz's sign and axis say little."]}, "run_times": {"this_property": ["r²SCAN single point with electric field gradients (10 atoms, 3,072 k-points): 3.7 min on 4 vCPUs (Intel Xeon).", "r²SCAN single point with electric field gradients on a coarser k-mesh as a check (10 atoms, 1,372 k-points): 39 s on 4 vCPUs (Intel Xeon).", "Together these used 17 vCPU-minutes."]}}